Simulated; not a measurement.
{"material": "amorphous SiO₂/largely crystalline HfO₂ with an oxide layer of Ta", "family": "dipole layers between amorphous silica and largely crystalline hafnia", "design": {"dopant": "Ta", "codopant": null, "share": 50}, "added_cations_1e14_per_cm2": {"Ta": 7.26}, "method": "Learned potentials made this structure. NEP89 quenched the two films, and PET-MAD relaxed them, and then, with every mass set to 25 u, melted the middle of the stack at 5000 K, held it at 3200 K for 4.5 ps, cooled it to 1400 K in 9 ps and then to 100 K, and relaxed it. r²SCAN at 500 eV (PAW, Γ point, dipole correction) then relaxed it for up to 12 steps, towards 0.12 eV/Å. Atoms tagged 0 stayed where the potentials put them, and those tagged 2 moved as one body. The undoped stacks' and crystalline oxides' values were calculated beforehand in the DFT code, with the same PAW files. A threshold shift is the vacuum step of a blank, which is the same stack with a layer of HfO₂, less this stack's.", "check_against_measurements": "This method missed its check: for six elements, differences between mean shifts were 0.32 V off, where 0.25 was allowed and predicting no change gives 0.44. That supports a large change's direction, and not its size. The other quantities are unchecked.", "limits": "There is no silicon channel, gate metal or fixed charge, and the layer was put at the interface by hand. The potentials have no explicit long-range electrostatics. PET-MAD's energies favour large dipoles more than r²SCAN's do, so it probably exaggerates differences between layers. The slab's free faces can set its gap. The melt's height is fixed by an assumed volume for each oxide, which the added thickness mostly repeats.", "note": "This is one small glass. Its step scatters from glass to glass by 0.6 to 1.2 V, depending on the layer, so only the mean of many is a prediction. A state's shares are as the DFT code divides it among the atoms, and another division would give other shares.", "zero_of_the_shifts": "The blank only adds HfO₂ to HfO₂, which should shift nothing, yet its vacuum step lies 0.26 ± 0.05 V from that of the stack with no layer, for an unknown cause. So the zero of these shifts is unsure by about that much, and those from the blank were mostly more negative than the measured ones. This layer's mean shift is negative from the blank and positive from the stack with no layer, so the calculation doesn't show which way it moves a threshold.", "threshold_shift_of_all_cells_V": {"mean": -0.119, "standard_error": 0.067, "cells": 127, "mean_from_the_stack_with_no_layer": 0.142}, "r2SCAN": {"vacuum_step_hafnia_less_silica_eV": -0.908, "slab_gap_eV": 3.233, "highest_filled_state_shares": {"Si": 0.0, "O": 0.95, "Hf": 0.05, "Ta": 0.0}, "lowest_empty_state_shares": {"Si": 0.0, "O": 0.36, "Hf": 0.05, "Ta": 0.59}, "threshold_shift_V": -1.184, "largest_force_left_eV_per_angstrom": 0.331, "dopants": {"Ta": {"effective_coordination_number": 4.6, "oxygen_bond_angstrom": 1.924, "share_of_its_oxygens_on_Si": 0.13, "share_of_its_oxygens_on_Hf": 0.6}}, "Si_O_Si_bridges": 46, "oxygens_on_one_Si": 4, "O_O_bonds": 0}, "structure_from_the_learned_potentials": {"cell_angstrom": [10.5, 10.5, 30.0], "elements": "Si O Si Si Si O O O O Si O O Si O O O O O Si O O Si O O Si Si O Si O Si O O O O Si O O Si O Si O O O Si Si O Si Si Si O Si O O O Si O O O O O O O O Si O O O O O Si O O O Hf Hf Hf Hf Hf Hf O Hf O Hf O O O O O Hf Hf O O O O Hf O O O Hf O O O O O Hf O O O O Hf Hf Hf Hf O O O O O O O O Hf O Hf O O O Hf O O O O Hf O O O O Hf O Hf O O Hf O Ta O O O O O O O O O O O O Ta Ta O Ta O Ta O Ta O O O Ta O Ta O", "tags": "1111011000111011111000110010011000100100011110010011110001100100001101111212212111112121222112222111121212112122121122111121122111221122222212221111111111111111111111111111", "positions_angstrom": [[8.53, 8.815, 12.091], [9.103, 10.311, 12.19], [5.94, 7.75, 11.566], [2.34, 7.399, 9.592], [8.864, 7.868, 6.487], [10.343, 2.107, 11.931], [1.687, 6.288, 10.556], [5.533, 2.681, 6.825], [7.373, 4.471, 6.185], [2.384, 2.802, 9.04], [2.619, 9.52, 12.877], [9.316, 3.986, 10.472], [5.04, 5.074, 11.868], [10.433, 10.126, 8.715], [4.479, 10.271, 10.826], [8.786, 1.186, 9.941], [8.817, 8.222, 10.588], [3.272, 1.744, 9.839], [7.842, 7.469, 9.512], [9.747, 3.645, 5.536], [7.304, 3.575, 8.629], [9.928, 2.061, 5.916], [6.076, 6.266, 12.212], [1.216, 8.818, 15.034], [4.35, 5.27, 8.944], [6.373, 3.944, 7.335], [2.427, 8.808, 10.371], [0.784, 9.171, 7.703], [3.167, 4.187, 8.825], [1.945, 5.769, 12.074], [0.917, 4.518, 12.191], [6.188, 0.344, 5.806], [8.029, 0.079, 7.651], [1.421, 7.861, 8.389], [0.191, 3.49, 11.166], [2.064, 2.247, 7.577], [4.922, 0.519, 8.158], [6.19, 2.246, 12.123], [10.311, 8.581, 6.566], [8.949, 4.845, 6.317], [3.718, 6.763, 9.024], [1.646, 6.994, 13.087], [6.904, 8.811, 12.313], [8.53, 4.518, 9.185], [4.668, 0.962, 9.755], [1.906, 10.106, 7.02], [2.13, 1.106, 6.443], [9.009, 1.284, 11.547], [5.07, 1.144, 6.658], [5.334, 5.141, 7.676], [3.445, 9.258, 11.512], [4.387, 7.998, 11.847], [5.749, 1.862, 10.6], [7.905, 5.89, 9.715], [7.746, 10.481, 6.045], [3.649, 1.097, 5.86], [9.071, 6.394, 5.812], [5.157, 4.875, 10.278], [5.603, 3.73, 12.598], [9.815, 1.931, 7.545], [0.899, 1.515, 5.445], [5.659, 1.54, 13.505], [9.45, 4.824, 7.874], [9.256, 0.728, 8.484], [8.181, 7.773, 7.972], [7.981, 8.925, 5.606], [3.486, 5.272, 12.283], [7.778, 2.122, 12.16], [8.751, 1.072, 5.328], [2.218, 8.288, 13.898], [6.324, 7.846, 9.981], [1.095, 3.113, 9.898], [3.406, 5.772, 18.914], [7.05, 9.053, 24.243], [7.196, 4.872, 20.57], [8.8, 6.469, 23.144], [5.298, 1.217, 23.141], [0.116, 3.643, 20.429], [5.298, 6.467, 23.145], [5.262, 3.637, 20.423], [3.13, 1.239, 17.041], [8.428, 6.529, 20.817], [8.268, 7.662, 19.092], [0.792, 8.696, 20.284], [1.797, 10.348, 24.612], [9.105, 7.912, 13.289], [0.053, 5.06, 22.664], [9.999, 7.047, 18.244], [0.049, 9.056, 24.243], [1.798, 6.467, 23.148], [0.045, 10.31, 22.659], [1.792, 0.788, 21.054], [7.54, 8.908, 17.459], [3.547, 10.305, 22.657], [0.049, 3.804, 24.245], [7.05, 2.33, 22.853], [1.796, 2.654, 24.669], [5.241, 6.174, 20.963], [5.005, 7.235, 19.285], [4.301, 4.484, 15.357], [10.412, 1.928, 19.279], [8.8, 7.905, 24.67], [7.436, 3.42, 18.798], [5.298, 10.346, 24.614], [7.121, 10.382, 20.577], [0.05, 7.586, 22.853], [5.461, 4.331, 17.676], [2.011, 10.439, 18.526], [8.797, 10.346, 24.618], [3.454, 4.659, 20.7], [8.8, 1.218, 23.143], [3.549, 9.053, 24.242], [1.432, 7.096, 19.468], [1.798, 7.907, 24.672], [1.246, 1.675, 16.49], [6.877, 0.835, 18.73], [7.051, 10.303, 22.658], [3.548, 7.58, 22.856], [3.505, 8.423, 19.805], [8.766, 0.993, 21.097], [3.665, 7.747, 14.512], [3.398, 10.385, 20.291], [0.048, 2.338, 22.85], [0.003, 0.015, 20.422], [6.87, 3.631, 15.648], [7.05, 7.58, 22.854], [8.796, 5.096, 24.615], [10.047, 1.616, 17.318], [8.456, 5.125, 13.658], [8.76, 3.825, 21.001], [5.299, 2.654, 24.668], [3.545, 5.053, 22.662], [5.489, 2.514, 18.802], [3.223, 9.861, 16.364], [7.046, 5.054, 22.659], [3.548, 2.331, 22.854], [5.297, 5.095, 24.617], [3.547, 3.802, 24.245], [8.8, 2.654, 24.671], [1.796, 1.219, 23.14], [2.052, 6.189, 21.092], [5.299, 7.905, 24.668], [7.049, 3.802, 24.243], [1.798, 5.097, 24.624], [3.582, 4.869, 17.078], [0.525, 5.042, 19.073], [6.64, 7.134, 14.865], [10.381, 6.309, 15.38], [6.351, 8.603, 19.839], [6.909, 6.056, 18.774], [5.278, 0.747, 20.989], [3.396, 3.198, 17.947], [2.027, 3.398, 20.886], [5.496, 1.671, 16.652], [10.258, 10.089, 17.41], [1.74, 4.992, 16.679], [3.515, 2.02, 15.169], [1.454, 9.31, 16.922], [6.963, 0.081, 16.938], [9.435, 3.826, 17.098], [5.178, 7.983, 15.559], [8.342, 1.065, 16.264], [8.607, 6.567, 14.575], [1.87, 7.631, 17.545], [10.409, 5.501, 17.082], [5.805, 9.738, 15.615], [4.223, 0.939, 18.78], [4.751, 6.998, 17.116], [5.178, 2.715, 14.961], [8.297, 6.032, 16.588], [7.349, 4.501, 17.216], [8.813, 9.343, 19.959]]}, "structure_after_r2SCAN": {"cell_angstrom": [10.5, 10.5, 30.0], "elements": "Si O Si Si Si O O O O Si O O Si O O O O O Si O O Si O O Si Si O Si O Si O O O O Si O O Si O Si O O O Si Si O Si Si Si O Si O O O Si O O O O O O O O Si O O O O O Si O O O Hf Hf Hf Hf Hf Hf O Hf O Hf O O O O O Hf Hf O O O O Hf O O O Hf O O O O O Hf O O O O Hf Hf Hf Hf O O O O O O O O Hf O Hf O O O Hf O O O O Hf O O O O Hf O Hf O O Hf O Ta O O O O O O O O O O O O Ta Ta O Ta O Ta O Ta O O O Ta O Ta O", "tags": "1111011000111011111000110010011000100100011110010011110001100100001101111212212111112121222112222111121212112122121122111121122111221122222212221111111111111111111111111111", "positions_angstrom": [[8.545, 8.704, 12.152], [9.126, 10.209, 12.233], [5.962, 7.655, 11.56], [2.327, 7.369, 9.594], [8.864, 7.868, 6.487], [10.387, 2.014, 11.934], [1.696, 6.201, 10.512], [5.533, 2.681, 6.825], [7.373, 4.471, 6.185], [2.384, 2.802, 9.04], [2.731, 9.378, 12.97], [9.318, 3.905, 10.46], [5.068, 4.965, 11.836], [10.433, 10.126, 8.715], [4.417, 10.248, 10.823], [8.807, 1.124, 9.961], [8.849, 8.157, 10.63], [3.308, 1.773, 9.842], [7.879, 7.442, 9.521], [9.747, 3.645, 5.536], [7.304, 3.575, 8.629], [9.928, 2.061, 5.916], [6.074, 6.173, 12.218], [1.4, 8.546, 15.115], [4.35, 5.27, 8.944], [6.373, 3.944, 7.335], [2.369, 8.745, 10.442], [0.784, 9.171, 7.703], [3.167, 4.187, 8.825], [1.97, 5.664, 12.022], [0.921, 4.436, 12.175], [6.188, 0.344, 5.806], [8.029, 0.079, 7.651], [1.421, 7.861, 8.389], [0.184, 3.408, 11.165], [2.064, 2.247, 7.577], [4.922, 0.519, 8.158], [6.256, 2.144, 12.012], [10.311, 8.581, 6.566], [8.949, 4.845, 6.317], [3.718, 6.763, 9.024], [1.667, 6.89, 13.026], [6.914, 8.711, 12.331], [8.544, 4.49, 9.188], [4.662, 0.921, 9.743], [1.906, 10.106, 7.02], [2.13, 1.106, 6.443], [9.055, 1.176, 11.567], [5.07, 1.144, 6.658], [5.334, 5.141, 7.676], [3.454, 9.184, 11.53], [4.402, 7.909, 11.755], [5.845, 1.748, 10.494], [7.96, 5.867, 9.736], [7.746, 10.481, 6.045], [3.649, 1.097, 5.86], [9.071, 6.394, 5.812], [5.19, 4.861, 10.24], [5.66, 3.594, 12.454], [9.815, 1.931, 7.545], [0.899, 1.515, 5.445], [5.717, 1.28, 13.293], [9.45, 4.824, 7.874], [9.256, 0.728, 8.484], [8.181, 7.773, 7.972], [7.981, 8.925, 5.606], [3.5, 5.133, 12.232], [7.84, 2.045, 12.15], [8.751, 1.072, 5.328], [2.353, 8.072, 13.903], [6.357, 7.792, 9.981], [1.086, 3.058, 9.891], [3.666, 5.037, 18.875], [7.325, 8.201, 24.19], [7.508, 4.072, 20.506], [9.075, 5.617, 23.091], [5.572, 0.365, 23.089], [0.478, 3.186, 20.462], [5.573, 5.615, 23.092], [5.586, 2.895, 20.316], [3.552, 0.47, 17.021], [8.742, 5.705, 20.788], [8.531, 6.926, 19.127], [1.093, 7.986, 20.189], [2.072, 9.496, 24.56], [9.08, 7.784, 13.366], [0.328, 4.208, 22.612], [10.204, 6.438, 18.161], [0.324, 8.204, 24.191], [2.073, 5.615, 23.096], [0.32, 9.458, 22.607], [2.048, -0.018, 20.992], [8.017, 8.27, 17.41], [3.822, 9.453, 22.605], [0.324, 2.952, 24.193], [7.325, 1.478, 22.801], [2.071, 1.802, 24.616], [5.507, 5.414, 20.915], [5.293, 6.469, 19.227], [4.48, 3.831, 15.25], [10.771, 1.437, 19.255], [9.075, 7.053, 24.618], [7.763, 2.711, 18.601], [5.573, 9.494, 24.562], [7.413, 9.621, 20.548], [0.325, 6.734, 22.801], [5.716, 3.702, 17.549], [2.44, 9.727, 18.531], [9.072, 9.494, 24.566], [3.766, 3.879, 20.641], [9.075, 0.366, 23.091], [3.824, 8.202, 24.189], [1.793, 6.412, 19.426], [2.073, 7.055, 24.62], [1.562, 0.609, 16.514], [7.159, 0.122, 18.708], [7.326, 9.452, 22.605], [3.823, 6.728, 22.804], [3.774, 7.647, 19.765], [9.045, 0.24, 20.99], [3.768, 7.38, 14.416], [3.698, 9.638, 20.297], [0.323, 1.486, 22.798], [0.259, -0.678, 20.191], [7.137, 3.005, 15.502], [7.325, 6.728, 22.802], [9.071, 4.244, 24.563], [10.4, 1.15, 17.341], [8.496, 4.95, 13.51], [9.057, 3.014, 20.868], [5.574, 1.802, 24.615], [3.82, 4.201, 22.609], [5.846, 1.842, 18.658], [3.633, 9.012, 16.471], [7.321, 4.202, 22.607], [3.823, 1.479, 22.802], [5.572, 4.243, 24.565], [3.822, 2.95, 24.193], [9.075, 1.803, 24.618], [2.071, 0.367, 23.087], [2.24, 5.324, 21.03], [5.574, 7.053, 24.616], [7.324, 2.95, 24.191], [2.073, 4.245, 24.572], [3.802, 4.224, 17.008], [0.781, 4.459, 18.961], [6.665, 6.757, 14.915], [10.482, 5.947, 15.288], [6.62, 7.875, 19.676], [7.184, 5.322, 18.746], [5.555, -0.109, 20.997], [3.582, 2.529, 17.729], [2.363, 2.6, 20.727], [5.81, 1.077, 16.643], [10.494, 9.611, 17.954], [1.988, 4.522, 16.549], [3.793, 1.243, 15.165], [1.617, 8.812, 17.04], [7.398, -0.583, 16.936], [9.766, 3.287, 16.923], [5.164, 7.596, 15.639], [8.778, 0.451, 16.29], [8.646, 6.294, 14.556], [1.995, 7.063, 17.465], [10.652, 5.023, 16.921], [6.112, 9.234, 15.694], [4.52, 0.352, 18.833], [4.896, 6.373, 17.077], [5.373, 2.15, 14.949], [8.441, 5.458, 16.48], [7.606, 3.873, 17.076], [9.086, 8.485, 20.148]]}, "run_times": ["melt and quench of 2 cells with the learned potential PET-MAD, 64 runs (172 atoms): 2,169 to 5,211 s each on 4 vCPUs (AMD EPYC, Intel Xeon).", "r²SCAN relaxation, 128 runs (172 atoms): 123 to 933 s each on 16 vCPUs (AMD EPYC, Intel Xeon).", "HSE06 single point, 4 runs (172 atoms): 501 to 856 s each on 16 vCPUs (AMD EPYC, Intel Xeon)."]}